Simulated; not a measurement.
{"formula": "YMo2Fe2", "space_group": "I4/mmm", "property": "optical response and colour of a metal", "method": {"name": "r²SCAN", "program": "dft", "known_error": "In our tests on 21 metals, its reflectance near 633 nm missed the measured one by 4 percentage points in the median, but by 19 to 28 in copper, TiN and AuAl₂, and in an earlier test by 38 in VN."}, "notes": ["The spectrum is that of independent particles, without local fields or spin–orbit coupling. The free electrons' damping isn't calculated, but taken as 0.1 eV. The transitions between bands are smeared by 0.1 eV, and their lifetimes, which would smooth peaks and dips, are left out.", "A reflectance is a flat surface's at normal incidence, and the colour is that of its mirror reflection in daylight. They and ε are means over polarisations. The film is free-standing and has that mean ε, and the sunlight is AM1.5G. The sphere is far smaller than the wavelength, and a value for a range is a mean over photon energy. The dip is the lowest clear local minimum from 390 to 750 nm, and its place is only rough.", "These are the figures of the magnetic order that is given, and can change much with that order. The plasma energy and colour can be far off if the moments are false.", "The lowest plasmon is taken as the first energy at which ε₁ rises through zero with an ε₂ under 2, or under 5 if that zero is sharp. The strongest peak of energy loss can lie far higher. Over 8 eV ε₁ often grazes zero, so the plasmon can be many eV wide, and another zero could have counted. Its energy hasn't been tested against measurement.", "The remaining notes are on the crystal's structure and ground state.", "r²SCAN puts the magnetic metals Cr, Fe and Co too low in energy beside many of their compounds, so one that has been made can seem unstable, most of all where that element is among its competing phases.", "r²SCAN can give a metal moments that are too large, or that the real one lacks, and can choose the wrong order."], "structure": {"cell": {"a": 4.153, "c": 9.798}, "sites": [["Y", "2a", 0, 0, 0], ["Mo", "4d", 0, 0.5, 0.25], ["Fe", "4e", 0, 0, 0.3757]], "relaxed_in": "r²SCAN", "starting_structure": "a calculated one from the Alexandria database"}, "values": {"unscreened_plasma_energy_of_free_electrons_eV": 3.67, "least_unscreened_plasma_energy_over_polarisations_eV": 3.24, "polarisation_of_plasmon_and_onset": "across c", "lowest_plasmon_eV": 15.93, "interband_onset_eV": null, "reflectance_percent": {"450 nm": 60, "550 nm": 59, "633 nm": 54, "650 nm": 53}, "permittivity_at_633_nm": {"ε1": 14, "ε2": 26}, "dip_in_reflectance": {"wavelength_nm": 670, "reflectance_percent": 53}, "interband_ε2": {"0.5 eV": 53, "0.75 eV": 43, "1 eV": 30, "1.25 eV": 32, "1.5 eV": 27, "2 eV": 28, "3 eV": 22, "5 eV": 12}, "colour_CIELAB": {"L*": 81, "a*": -3, "b*": -2, "C*": 4}, "sunlight_absorbed_by_an_opaque_piece_percent": 42, "daylight_through_a_10_nm_film_percent": 13, "width_of_hyperbolic_range_eV": 0.0, "absorption_of_a_small_sphere_in_water_um2_per_um3": {"400 to 700 nm": 8.8, "700 to 1350 nm": 4.2}, "mean_interband_ε2_from_800_to_2500_nm": 36}, "ground_state": {"method": "r²SCAN", "program": "dft", "energy_above_hull_meV_per_atom": 279, "magnetic_order": "antiferromagnetic"}, "notes_on_the_results": {"notes": ["The free electrons' plasma energy is 3.67 eV (3.9 across c and 3.2 along c). The plasmon is given for light polarised across c, where the crystal conducts best. That polarisation's ε₁ first rises through zero at 0.91 eV, but with an ε₂ of 35 that is too damped to count as a plasmon. The lowest zero that is sharp, or has little loss, is the plasmon at 15.93 eV.", "Up to 8 eV, the mean ε₂ of the transitions between bands has a local peak of 34 at 2.3 eV. For light polarised across c, the ε₂ of the transitions between bands is already over 1 at 0.3 eV, the lowest energy that is looked at, so no onset is given. A clear window, in which it stays under 1 just above the plasmon, is looked for only where the plasmon lies under 5 eV.", "At 633 nm, depending on the polarisation, it reflects 53% across c and 55% along c, a contrast of 3 points by the unrounded values.", "The absorption of a small sphere of it in water has no strong, clear peak between 0.5 and 5 eV, but rises to 42 μm² per μm³ by 5 eV. The sphere's plasmon needs ε₁ near −3.5 and a small ε₂.", "From 2.25 eV to 2.60 eV, ε₁ is negative for one polarisation and positive for another, and that is the widest of several such stretches. But to count as hyperbolic it has to be larger in size than ε₂ in both, and no such range is 0.05 eV wide. Within that stretch it comes nearest at 2.44 eV, where ε is 6.8 + 37i across c and −5.0 + 26i along c."]}, "run_times": {"this_property": ["r²SCAN single point with independent-particle optics (5 atoms, 1,125 k-points, 88 bands, k·p interpolation between the k-points, spin-polarised): 1.7 min on 4 vCPUs (AMD EPYC)."]}}